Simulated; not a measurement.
{"formula": "BiScCr2O6", "space_group": "R3", "property": "effective masses", "method": {"name": "r²SCAN+U without spin–orbit coupling or phonons, as the bare bands' conductivity masses, averaged over each edge's carriers at 300 K", "program": "The DFT code and BoltzTraP2 26.3.1"}, "notes": ["A carrier's mass is the harmonic mean over directions.", "The distance to the next band is the least at one k-point, among the states within 0.1 eV of the edge.", "Spin–orbit coupling on its heavy atoms can change the masses markedly.", "The moments are held in their order, which a real crystal may have lost at 300 K. Another order, even of nearly the same energy, can halve or double a heavy mass.", "These masses can depend strongly on the U, and with the same U two codes differed by a quarter in one of our tests. Real carriers in such a crystal may hop as small polarons, which are left out.", "The remaining notes are on the crystal's structure and ground state.", "In our tests on oxides, the gap in r²SCAN with a U missed measured ones by 0.5 eV on average, and was about as often too wide as too narrow.", "With spin–orbit coupling a gap in r²SCAN+U is usually too narrow, so it needn't be nearer the real one than the gap without.", "r²SCAN+U can choose the wrong magnetic order, or give one to a crystal that really has none."], "caution": "Some of these results are doubtful; see the notes after them.", "values": {"electron_mass_mₑ": 2.0, "electron_masses_by_direction_mₑ": {"in the ab plane": 2.1, "along c": 1.9}, "electron_density_of_states_mass_mₑ": 4.1, "effective_density_of_conduction_states_at_300_K_per_cm3": 2.1e+20, "distance_to_the_next_conduction_band_of_its_spin_eV": 0.16, "hole_mass_mₑ": 4.7, "hole_masses_by_direction_mₑ": {"in the ab plane": 8.7, "along c": 2.5}, "hole_density_of_states_mass_mₑ": 4.1, "effective_density_of_valence_states_at_300_K_per_cm3": 2.1e+20, "distance_to_the_next_valence_band_of_its_spin_eV": 0.09}, "structure": {"cell": {"a": 5.352, "c": 13.627}, "sites": [["Bi", "3a", 0, 0, 0], ["Sc", "3a", 0, 0, 0.4844], ["Cr", "3a", 0, 0, 0.2731], ["Cr", "3a", 0, 0, 0.7761], ["O", "9b", 0.0139, 0.6294, 0.5331], ["O", "9b", 0.0201, 0.4318, 0.0361]], "relaxed_in": "r²SCAN+U (U = 1 eV on Cr)", "starting_structure": "a calculated one from the Alexandria database"}, "ground_state": {"method": "r²SCAN+U", "program": "dft", "energy_above_hull_meV_per_atom": 71, "magnetic_order": "antiferromagnetic"}, "notes_on_the_results": {"notes": ["HSE06 puts a band edge in another valley, so the masses may differ from these.", "The magnetic cell is twice as large as the crystal's primitive cell. That folds the bands, so the next band can be the same one, brought from another wavevector."], "on_the_method": {"known_error": "We have no test on magnets or on bands as narrow as its holes', whose masses depend strongly on the functional and the U, and whose real carriers often hop as small polarons."}}, "run_times": {"this_property": ["r²SCAN+U single point with band energies, 5 runs (20 atoms, 196 k-points, spin-polarised): from 26 s (bands at 46 k-points) to 95 s (bands at 320 k-points) on 16 vCPUs (AMD EPYC), summing to 6.0 min.", "BoltzTraP2, band interpolation and Boltzmann transport (20 atoms, 10 bands, 576 irreducible k-points): 14 s on 4 vCPUs (AMD EPYC).", "Together these used 98 vCPU-minutes."]}}